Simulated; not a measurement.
{"formula": "ZnCoRhO4", "space_group": "Imma", "property": "band gap", "method": {"name": "HSE06, without phonons or spin–orbit coupling, but for the values that name the coupling", "program": "dft", "known_error": "In our tests on eight compounds of Cr, Fe, Co or Ni without moments, HSE06's gap was always wider than the measured one, by 0.5 to 2.3 eV, about as much as it lay above plain r²SCAN's."}, "notes": ["If this gap lies between the filled and the empty d levels of Co, HSE06 may overstate it, since in pyrite it sets such levels over 1 eV farther apart than GW does (Zhang and Jiang, 2021, Front. Chem. 9, 747972).", "Coordinates of k are in the reciprocal axes of the conventional cell."], "values": {"band_gap_eV": 2.53, "gap_type": "direct", "valence_top_at": "zone-boundary point k = (0, 0, 1)", "conduction_bottom_at": "zone-boundary point k = (0, 0, 1)", "least_direct_gap_eV": 2.53, "band_gap_with_spin_orbit_eV": 2.52}, "structure": {"cell": {"a": 5.778, "b": 5.942, "c": 8.322}, "sites": [["Zn", "4e", 0, 0.25, 0.6271], ["Co", "4c", 0.25, 0.25, 0.25], ["Rh", "4a", 0, 0, 0], ["O", "8h", 0, 0.0322, 0.2444], ["O", "8i", 0.2358, 0.25, 0.0204]], "relaxed_in": "r²SCAN+U (U = 2.3 eV on Co)", "starting_structure": "a calculated one from the Alexandria database"}, "ground_state": {"method": "r²SCAN+U", "program": "dft", "energy_above_hull_meV_per_atom": 9, "band_gap_eV": 1.1, "magnetic_order": "none"}, "notes_on_the_results": {"notes": ["The gap with spin–orbit coupling is HSE06's, less the 0.01 eV that the coupling takes from the gap in r²SCAN on this structure."]}, "run_times": {"this_property": ["HSE06 single point with band energies (14 atoms, 5×5×5 k-mesh, bands at 5 k-points): 39 s on 16 vCPUs (Intel Xeon).", "r²SCAN single point, 2 runs (14 atoms): 12 s (4×4×4 k-mesh) and 38 s (300 k-points) on 4 vCPUs (Intel Xeon).", "r²SCAN single point with band energies (14 atoms, 192 k-points, bands at 153 k-points): 8 s on 16 vCPUs (Intel Xeon).", "r²SCAN single point with band energies, 2 runs (14 atoms, 192 k-points): 31 s (bands at 21 k-points) and 32 s (bands at 19 k-points) on 4 vCPUs (Intel Xeon).", "r²SCAN+SOC single point with band energies (14 atoms, 5×5×5 k-mesh, with a search for the band edges over many further k-points): 26 s on 16 vCPUs (Intel Xeon).", "Together these used 27 vCPU-minutes.", "Of these, the runs added for a hybrid functional (methods run: HSE06) used 10 vCPU-minutes.", "Of these, the runs added for a study of the band edges with spin–orbit coupling (methods run: r²SCAN, r²SCAN+SOC) used 17 vCPU-minutes.", "A calculation may also rest on runs that weren't added for it."]}}